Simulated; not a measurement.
{"formula": "Cu6GaO8", "space_group": "Fm-3m", "property": "surface energy and work function", "of": {"face": "(1 1 1)", "terminations": ["O, with 3 Cu at 0.50 Å beneath it as cut", "3 O, with Cu3Ga at 0.68 Å beneath it as cut"]}, "method": {"name": "r²SCAN on a slab", "program": "dft", "known_error": "In our r²SCAN tests on four faces of Fe and Ni, work functions were 0.25 to 1.0 eV too low, and Fe's mean surface energy matched measurement; other magnets' are untested."}, "notes": ["The slab was started in the crystal's magnetic order, and no other was tried at the face.", "The surface stress is rough: in our test on one face of a metal, it went from 0.8 to 1.9 N/m with the mesh and the thickness.", "The moments are sizes, for each element's outermost atoms, however deep those lie. Each is within a sphere whose radius is about 0.4 of its atom's shortest bond, so a change in that bond at the face changes the value by that alone.", "The cut breaks 8.4 Cu–O (1.89 to 1.92 Å) and 2.8 Ga–O (2.07 Å) bonds per nm², for the two new faces together.", "The slab's two sides differ, so its energy and stress are their means, and any pair of numbers is in the order of the terminations.", "The slab is bare and stoichiometric. A learned potential (PET-OMat) chose its cut and starting positions, from which r²SCAN relaxed it, with its middle held. A reconstruction may have been missed, and no other thickness was tried.", "The remaining notes are on the crystal's structure and ground state.", "Without a U, r²SCAN can turn an insulating oxide or halide with moments into a metal.", "r²SCAN can give a metal moments that are too large, or that the real one lacks, and can choose the wrong order."], "caution": "The crystal's structure or ground state is in some doubt; see the notes after the results.", "structure": {"cell": {"a": 9.011}, "sites": [["Cu", "24d", 0, 0.25, 0.25], ["Ga", "4a", 0, 0, 0], ["O", "32f", 0.1386, 0.1386, 0.1386]], "relaxed_in": "r²SCAN", "starting_structure": "a calculated one, made by putting other elements into a structure from the Materials Project or the Crystallography Open Database and relaxing it with the learned potential PET-OMat", "slab": {"atoms": 30, "thickness_A": 10.3, "surface_cell": {"a": 6.38, "b": 6.38, "gamma": 119.0}}}, "values": {"mean_surface_energy_J_per_m2": 0.89, "work_function_eV": [4.62, 6.21], "mean_tensile_surface_stress_averaged_over_directions_N_per_m": 3.3, "outer_atoms_move_out_from_slab_middle_A": [{"O": 0.09}, {"O": -0.09}], "moment_within_spheres_of_topmost_atoms_μB": [{"Cu": 0.4}, {"Cu": 0.14}], "their_moment_within_spheres_in_the_crystal_μB": [{"Cu": 0.54}, {"Cu": {"least": 0.06, "greatest": 0.46}}]}, "ground_state": {"method": "r²SCAN", "program": "dft", "energy_above_hull_meV_per_atom": 68, "magnetic_order": "ferrimagnetic", "kind_of_order_is_decided_in_this_method": false}, "notes_on_the_results": {"notes": ["The remaining notes are on the crystal's structure and ground state.", "The magnetic order is undecided, since most of the net moment is that of Cu spins, alone or in chains or layers, on which the other spins' couplings largely cancel, and no order was obtained that differs only in that these alternate.", "In its magnetic order, a distortion strains the crystal by up to 2.1% and shifts atoms by up to 0.08 Å, which is averaged out in the structure that is given."]}, "run_times": {"this_property": ["The learned potential PET-OMat, first guess at the structure, which DFT may not use (15 atoms): 11 s on 4 vCPUs (Intel Xeon).", "The learned potential PET-OMat, screening and relaxations of candidate slabs, 4 runs: from 76 s (at most 96 atoms, 1 face) to 5.5 min (at most 96 atoms, 8 faces) on 16 vCPUs (AMD EPYC), summing to 12 min.", "r²SCAN relaxation in a fixed cell (30 atoms, 36 k-points, spin-polarised, cell with vacuum, 5 steps): 6 s on one H100 GPU.", "r²SCAN relaxation in a fixed cell, 2 runs (spin-polarised, cell with vacuum): 6.5 min (60 atoms, 30 k-points, 6 steps) and 13 min (90 atoms, 20 k-points, 9 steps) on 16 vCPUs (AMD EPYC).", "r²SCAN single point, 6 runs (spin-polarised): from 39 s (15 atoms, 1,053 k-points) to 12 min (90 atoms, 42 k-points, cell with vacuum) on 16 vCPUs, summing to 31 min.", "r²SCAN single point with band energies (90 atoms, 42 k-points, bands at 17 k-points, spin-polarised, cell with vacuum): 14 min on 16 vCPUs (AMD EPYC).", "Together these used 20 vCPU-hours and 6 s of an H100.", "These runs were for 3 cuts of its faces together."]}}